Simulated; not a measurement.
{"formula": "In2TeSe2", "space_group": "I4_1md", "property": "point defect", "of": {"defect": "In vacancy"}, "method": {"name": "HSE06 supercell at one k-point, with the atoms held where r²SCAN+rVV10 left them after a search in PBEsol, and corrected for its size", "program": "VASP 6.6.1, with our DFT code for the band gap and the permittivities, and pydefect 0.10.1 for the correction", "known_error": "This sort of defect wasn't checked systematically, but donors' levels deeper than 0.1 eV were 0.3 eV from measured ones on average, and anion vacancies' 0.5 eV."}, "notes": ["Charges from +1 to −3 were calculated, in a supercell of 50 atoms whose images lie 11.4 Å apart. There, at one mean-value k-point, away from Γ, VASP relaxed 31 defect structures with PBEsol, and then, with r²SCAN+rVV10, the best at each charge that the defect held. A relaxation stops, often at its first step in the second functional, once it is predicted to gain under 4 meV more in the first or 8 meV in the second, and that gain is counted. One that runs out of steps may have up to 50 meV left. The size correction (after Kumagai and Oba) uses a static permittivity of 7.5 to 9.4 by axis.", "Only the nearest neighbours are listed, so longer bonds may be left out.", "The remaining notes are on the crystal's structure and ground state.", "The gap in r²SCAN+rVV10 is typically 20 to 30% too narrow, by our tests.", "With spin–orbit coupling a gap in r²SCAN+rVV10 is usually too narrow, so it needn't be nearer the real one than the gap without."], "caution": "Some of these results are doubtful; see the notes after them.", "structure": {"cell": {"a": 7.698, "c": 11.441}, "sites": [["In", "8b", 0, 0.2301, 0], ["Te", "4a", 0, 0, 0.5944], ["Se", "8b", 0, 0.2458, 0.2265]], "relaxed_in": "r²SCAN+rVV10", "starting_structure": "a calculated one, made by putting other elements into a structure from the Materials Project or the Crystallography Open Database and relaxing it with the learned potential PET-OMat"}, "values": {"host_band_gap_eV": 2.2, "stable_charges": [1, -1, -3], "transition_levels": [{"charges": "+1/-1", "above_valence_band_eV": 0.95, "below_conduction_band_eV": 1.25}, {"charges": "-1/-3", "above_valence_band_eV": 1.92, "below_conduction_band_eV": 0.29}]}, "ground_state": {"method": "r²SCAN+rVV10", "program": "our DFT code", "energy_above_hull_meV_per_atom": 9, "magnetic_order": "none"}, "notes_on_the_results": {"notes": ["VASP then ran HSE06 on five of the defect's structures and on the perfect cell, with the atoms held. Those are the states that were stable in r²SCAN or might become so, and the hybrid hasn't tested any other charge. The valence-band top is the perfect cell's highest level, moved by r²SCAN's step from its k-point to the true top, and the gap of 2.2 eV is HSE06's by our DFT code. These values leave out spin–orbit coupling, which narrows the ground state's gap by 0.16 eV.", "As the Fermi level rises through the gap, the defect's charge goes from +1 to −1, then −3. (+1/−1) lies 0.95 eV above the valence-band top and 1.25 eV below the conduction-band bottom. It takes more than one electron at once (negative U), and there the charge 0 lies 0.76 eV higher by a hydrogen-like estimate. (−1/−3) lies 1.92 eV above the valence-band top and 0.29 eV below the conduction-band bottom. It takes more than one electron at once (negative U), and there the charge −2 lies 0.53 eV higher.", "Counting from the valence-band top, the study from r²SCAN+rVV10's energies, in the same gap, has (+1/−1) at 0.79 eV; (−1/−3) at 1.77 eV.", "At a charge of −3, its 3 nearest Se (at first 2.59 to 2.65 Å away) move by up to 0.1 Å outwards and 0.2 Å inwards, and its nearest Te (at first 2.74 Å away) moves about 0.85 Å outwards. At a charge of −1, one Te atom nearby moves 1.4 Å towards the site, and then has 1 Se at 2.58 Å and 1 In at 2.78 Å. At a charge of +1, one Te atom nearby moves 1.2 Å towards the site, and then has 1 Se at 2.59 Å and 1 In at 2.76 Å, and 4 atoms have between them formed 1 Se–Se bond of 2.41 Å and 1 Se–Te bond of 2.59 Å.", "At a charge of −1 at least one starting structure didn't settle, or rearranged the whole cell, and is left out. At a charge of −1 or above, the vacancy's holes can bond the anions around it in many ways. So further starting structures brought those anions together, or moved one towards the empty site. The most promising new structures, if any, were also relaxed in r²SCAN+rVV10, and count where it finds them clearly lower. A still lower one isn't ruled out. That near the conduction-band bottom, and at so high a charge, (−1/−3) may not lie in the gap at all, given the error of the correction for the cell's size."]}, "run_times": {"this_property": ["Our DFT code, r²SCAN single point, 2 runs (10 atoms): 5 s (3×3×3 k-mesh) and 22 s (5×5×5 k-mesh) on 4 vCPUs.", "Our DFT code, r²SCAN single point with band energies (10 atoms, 3×3×3 k-mesh, bands at 42 k-points): 10 s on 16 vCPUs (Intel Xeon).", "Our DFT code, r²SCAN single point with band energies, 2 runs (10 atoms): 6 s (3×3×3 k-mesh, bands at 3 k-points) and 13 s (75 k-points, bands at 4 k-points) on 4 vCPUs.", "Our DFT code, HSE06 single point with band energies (10 atoms, 3×3×3 k-mesh, bands at 1 k-point): 40 s on 16 vCPUs (Intel Xeon).", "Our DFT code, r²SCAN DFPT Γ-point phonons, permittivity and Born charges with their ground state (10 atoms, 75 k-points, further k-points of its own for the field's response): 46 s on 16 vCPUs (AMD EPYC).", "pydefect, finite-size charge corrections, 43 runs: 2 to 4 s each on 4 vCPUs, summing to 1.8 min.", "Its runs, timed or not, include those on the perfect crystal, and the semilocal search for the defect's structures."]}}